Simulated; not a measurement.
{"formula": "CoPt5", "space_group": "Cmmm", "property": "magnetic moments under pressure", "method": {"name": "r²SCAN, from cells of slightly less and more volume with the shape and atoms relaxed, at 0 K", "program": "dft", "known_error": "In our tests of r²SCAN on three strongly magnetic metals, the net moment's fall with pressure was within 12% of the measured one in two of them, but three times too small in YFe₂, and in 29 crystals whose d ln m/d ln V was 1 or more, another meta-GGA found no magnetic order in half, and typically differed by a factor of two in the rest."}, "notes": ["The values leave out spin–orbit coupling.", "The remaining notes are on the crystal's structure and ground state.", "r²SCAN can give a metal moments that are too large, or that the real one lacks, and can choose the wrong order."], "caution": "Some of these results are doubtful; see the notes after them.", "values": {"log_moment_slope_with_log_volume": 0.73, "hydrostatic_bulk_modulus_GPa": 250}, "structure": {"cell": {"a": 3.873, "b": 11.729, "c": 3.903}, "sites": [["Co", "2a", 0, 0, 0], ["Pt", "2c", 0.5, 0, 0.5], ["Pt", "4i", 0, 0.3399, 0], ["Pt", "4j", 0, 0.1651, 0.5]], "relaxed_in": "r²SCAN", "starting_structure": "a calculated one from the Alexandria database"}, "ground_state": {"method": "r²SCAN", "program": "dft", "energy_above_hull_meV_per_atom": 0, "magnetic_order": "ferromagnetic"}, "notes_on_the_results": {"notes": ["With 2% less and more volume (steps of 0.02 in ln V), and the shape and atoms relaxed, in the same magnetic order, the pressure changes by +5.26 and −4.73 GPa, which is a bulk modulus of 250 GPa. Each 1% of volume changes a by 0.30%, b by 0.37% and c by 0.34%.", "The integral of the spin density's size, which is 0.67 μB per atom, changes by −1.46% when squeezed and by +1.45% when stretched, so d ln m/d ln V is 0.73. The net moment changes by −0.053 and +0.053 μB per formula unit.", "Its elastic constants didn't settle whether the structure is mechanically stable, and these results are for it with its symmetry kept."]}, "run_times": {"this_property": ["r²SCAN relaxation in a fixed cell, 6 runs (6 atoms, 972 k-points, spin-polarised): from 13 s (1 step) to 29 s (3 steps) on 16 vCPUs (AMD EPYC), summing to 2.2 min."]}}